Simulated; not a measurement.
{"formula": "Hf2Mn17", "space_group": "P1", "property": "relaxed structure and formation energy", "method": {"name": "r²SCAN", "program": "dft", "known_error": "On magnetic metals in our tests, it missed measured formation enthalpies by 0.08 eV per atom and volumes by 2% on average. Its competing phases and elements may have used any of our builds. Put on one zero, their energies agreed within 0.13 meV per atom in nine of ten, but about one magnetic run in fifty ended in another state."}, "notes": ["A learned potential took the relaxation's first steps, and DFT finished it. No distortion of lower symmetry was looked for, except any that an order of spins or orbitals brings, so the crystal may be unstable against one.", "The values with spin–orbit coupling rest on a further run, with no atom moved and the spins started along c. All the others leave it out.", "The hull is built from a list of measured and predicted phases of these elements, in the same method. Most of those were relaxed by a learned potential and then loosely by DFT, which in a few left the potential's cell as it was.", "In our tests the cohesive energies of 22 transition metals missed by 0.4 eV per atom on average, and a compound carries its elements' errors in proportion.", "The states at the Fermi level are averaged over about 0.1 eV.", "A label such as Hf1 counts that element's sites, in the structure's order.", "The formation energy is relative to hcp Hf and antiferromagnetic δ-Mn (lower in r²SCAN than its usual form).", "Our list of phases has no other structure of this formula, so none was compared.", "r²SCAN can give a metal moments that are too large, or that the real one lacks, and can choose the wrong order.", "r²SCAN's large moments on Mn made several metals' volumes over 5% too large in our tests."], "caution": "Some of these results are doubtful; see the notes after them.", "values": {"formation_energy_eV_per_atom": 0.047, "energy_above_hull_meV_per_atom": 107, "cohesive_energy_eV_per_atom": 3.51, "band_gap_eV": 0.0, "states_at_fermi_level_per_eV_per_atom": 0.59, "unenhanced_sommerfeld_coefficient_mJ_per_K2_per_mol_of_atoms": 1.4, "density_g_per_cm3": 7.69, "volume_Å3_per_atom": 14.67, "magnetic_order": "antiferromagnetic", "kind_of_order_is_decided_in_this_method": false, "net_moment_μB_per_formula_unit": 0.0, "formation_energy_with_spin_orbit_eV_per_atom": 0.047, "band_gap_with_spin_orbit_eV": 0.0, "states_at_fermi_level_with_spin_orbit_per_eV_per_atom": 0.59, "dimensions_of_bonding": 3, "is_polar": true, "nearest_neighbours_Å": {"Mn–Mn": 2.43, "Hf–Mn": 3.0}, "neighbours": {"Hf1": "17 Mn at 3.00 to 3.44 Å", "Hf2": "19 Mn at 3.01 to 3.41 Å", "Mn1": "9 Mn at 2.49 to 2.77 Å and 2 Hf at 3.05 and 3.10 Å", "Mn2": "9 Mn at 2.46 to 2.76 Å and 2 Hf at 3.05 and 3.20 Å", "Mn3 and Mn10": "10 Mn at 2.44 to 2.77 Å and 2 Hf at 3.17 to 3.41 Å [icosahedron]", "Mn4, Mn5 and Mn15": "9 Mn at 2.43 to 2.88 Å and 3 Hf at 3.07 to 3.40 Å", "Mn6, Mn7, Mn12, Mn13, Mn16 and Mn17": "10 Mn at 2.44 to 3.03 Å and 2 Hf at 3.01 to 3.13 Å", "Mn8": "9 Mn at 2.43 to 2.72 Å and 3 Hf (1 at 3.09, 1 at 3.13 and 1 at 3.44 Å)", "Mn9 and Mn14": "13 Mn at 2.54 to 3.03 Å and 1 Hf at 3.00 to 3.09 Å", "Mn11": "10 Mn at 2.44 to 2.59 Å and 2 Hf at 3.29 and 3.39 Å [icosahedron]"}, "lowest_mixture_of_other_formulas": [{"formula": "Mn", "share_of_atoms": 0.684}, {"formula": "HfMn2", "space_group": "P6_3/mmc", "share_of_atoms": 0.316, "formation_energy_eV_per_atom": -0.192, "structure_is_from": "the Materials Project"}], "energy_above_that_mixture_meV_per_atom": 107}, "structure": {"cell": {"a": 6.555, "b": 6.591, "c": 6.607, "alpha": 82.19, "beta": 82.88, "gamma": 82.56}, "sites": [["Hf", "1a", 0, 0, 0], ["Hf", "1a", 0.329, 0.315, 0.337], ["Mn", "1a", 0.0106, 0.017, 0.5352], ["Mn", "1a", 0.0138, 0.5336, 0.0189], ["Mn", "1a", 0.1723, 0.6704, 0.6707], ["Mn", "1a", 0.3084, 0.3106, 0.826], ["Mn", "1a", 0.3117, 0.8313, 0.31], ["Mn", "1a", 0.3738, 0.6534, 0.9848], ["Mn", "1a", 0.3821, 0.9541, 0.6723], ["Mn", "1a", 0.5183, 0.0118, 0.0281], ["Mn", "1a", 0.5699, 0.5754, 0.5585], ["Mn", "1a", 0.6511, 0.1798, 0.665], ["Mn", "1a", 0.6692, 0.6641, 0.1726], ["Mn", "1a", 0.6727, 0.3641, 0.9655], ["Mn", "1a", 0.6823, 0.9561, 0.3677], ["Mn", "1a", 0.7536, 0.7627, 0.781], ["Mn", "1a", 0.8145, 0.3198, 0.3088], ["Mn", "1a", 0.9683, 0.3651, 0.6688], ["Mn", "1a", 0.9745, 0.659, 0.3736]], "relaxed_in": "r²SCAN", "before_relaxation": {"source": "a guess, made by putting other elements into a known structure and scaling its cell", "space_group": "R-3m", "cell": {"a": 8.23, "c": 12.067}, "sites": [["Hf", "6c", 0, 0, 0.3418], ["Mn", "6c", 0, 0, 0.0996], ["Mn", "9d", 0.5, 0, 0.5], ["Mn", "18f", 0.2951, 0, 0], ["Mn", "18h", 0.1651, 0.8349, 0.4835]]}}, "notes_on_the_results": {"notes": ["The crystal's relaxation began in space group R-3m with 19 atoms in the primitive cell, and didn't keep that symmetry.", "The magnetic order is undecided, since the lowest states are too close to rank with confidence.", "A non-collinear magnetic order, of which none was calculated, is likely to be lower."]}, "run_times": {"relaxation_and_ground_state": ["The learned potential PET-OMat, first guess at the structure, which DFT may not use (19 atoms): 16 s on 4 vCPUs (Intel Xeon).", "r²SCAN single point, with its SCF unconverged (19 atoms, 50 k-points, spin-polarised): 5.2 min on 4 vCPUs (Intel Xeon).", "r²SCAN single point, 5 runs (19 atoms, spin-polarised): from 38 s (196 k-points, light settings) to 3.7 min (50 k-points) on 16 vCPUs (Intel Xeon), summing to 7.0 min.", "r²SCAN relaxation, 21 runs (spin-polarised): from 24 s (19 atoms, 175 k-points, 2 steps) to 17 min (38 atoms, 72 k-points, 7 steps) on 16 vCPUs, summing to 91 min.", "r²SCAN single point, 108 runs (spin-polarised): from 7 s (19 atoms, 175 k-points, light settings) to 12 min (38 atoms, 200 k-points) on 16 vCPUs, summing to 3.1 h.", "r²SCAN single point with band energies, 2 runs (38 atoms, 200 k-points, bands at 116 k-points, spin-polarised): 13 to 17 min each on 16 vCPUs (Intel Xeon).", "r²SCAN single point with density of states (38 atoms, 50 k-points, 400-point k-mesh for the density of states, spin-polarised): 6.6 min on 16 vCPUs (Intel Xeon).", "r²SCAN+SOC single point with density of states (38 atoms, 50 k-points, 400-point k-mesh for the density of states): 8.7 min on 16 vCPUs (AMD EPYC).", "Together these used 89 vCPU-hours."]}}